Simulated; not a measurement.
{"formula": "CdSiP2", "space_group": "I-42d", "property": "self-trapping of a carrier as a small polaron", "of": {"carrier": "hole"}, "method": {"name": "r²SCAN supercell at one k-point, searched from several distortions in PBEsol, with the carrier's self-interaction avoided by taking its energy from an orbital of the distorted, neutral cell and its forces from a run with a twentieth of it", "program": "VASP 6.6.1, with our DFT code for the permittivities", "known_error": "In 34 cases in oxides and halides, of which only three were free holes, it agreed with measurement on whether a carrier traps itself."}, "notes": ["The remaining notes are on the crystal's structure and ground state.", "The gap in r²SCAN is typically 20 to 30% too narrow, by our tests."], "caution": "Some of these results are doubtful; see the notes after them.", "structure": {"cell": {"a": 5.694, "c": 10.482}, "sites": [["Cd", "4a", 0, 0, 0], ["Si", "4b", 0, 0, 0.5], ["P", "8d", 0.2962, 0.25, 0.125]], "relaxed_in": "r²SCAN", "starting_structure": "a calculated one from the Open Quantum Materials Database"}, "values": {"trapping_energy_eV": 0.0}, "ground_state": {"method": "r²SCAN", "program": "our DFT code", "energy_above_hull_meV_per_atom": 0, "magnetic_order": "none"}, "notes_on_the_results": {"notes": ["The supercell has 48 atoms, and its images lie 10.4 Å apart. In that cell, at one mean-value k-point, away from Γ, VASP relaxed one starting distortion with PBEsol, in which it never bound the hole, and then that one with r²SCAN. In r²SCAN, at that k-point, the undistorted cell's highest filled orbital is 77% on P and 20% on Cd, counting only what lies within spheres about the atoms.", "No self-trapped hole was found. From the likeliest starting structure it spread too far to count as localised in both functionals, even when the forces that it exerts on the atoms were artificially increased. So the trapping energy is given as 0. A large polaron, wider than the cell, isn't ruled out.", "A starting distortion around a single atom was calculated for P, and for no other element. The valence-band top is mixed with Cd's 4d levels, which r²SCAN puts too high. That favours a free hole, so a hole that would trap itself may have been missed."]}, "run_times": {"this_property": ["Our DFT code, r²SCAN single point (8 atoms, 75 k-points): 7 s on 4 vCPUs (AMD EPYC).", "Our DFT code, r²SCAN DFPT Γ-point phonons, permittivity and Born charges with their ground state (8 atoms, 5×5×5 k-mesh, further k-points of its own for the field's response): 20 s on 16 vCPUs (AMD EPYC).", "pydefect, finite-size charge corrections: 3 s on 4 vCPUs (Intel Xeon)."]}}